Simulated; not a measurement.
{"formula": "LiTlNpBr5", "space_group": "C2/c", "property": "Bader charges", "method": {"name": "r²SCAN+U (U = 1 eV on Np), with Bader's analysis of the density", "program": "our DFT code", "known_error": "In our tests on over 100 crystals, our DFT code's and VASP's mean charges of an element differed by 0.01 e in the median, and by about 0.3 e at most, in perchlorates, where our DFT code's match a calculation with all the electrons."}, "notes": ["Sites are numbered by element in the order of the structure's list, and are given only where an element's atoms differ by 0.05 e or more.", "A Bader charge is not an oxidation state: in a salt it's usually smaller, and in an alloy it also counts how the atoms share the space.", "Our own script averages the atoms' charges, and gives any maximum of the density on a bond between two like atoms of a non-metal or metalloid to those atoms.", "The values leave out spin–orbit coupling.", "The remaining notes are on the crystal's structure and ground state.", "The ground state's moments on neptunium are the spins alone, without the orbital moments that spin–orbit coupling brings. The real moments on neptunium, and their order, may be quite different, or they may vanish.", "With spin–orbit coupling a gap in r²SCAN+U is usually too narrow, so it needn't be nearer the real one than the gap without.", "r²SCAN+U can choose the wrong magnetic order, or give one to a crystal that really has none."], "caution": "The crystal's structure or ground state is in some doubt; see the notes after the results.", "values": {"mean_charges_e": {"Li": 0.9, "Tl": 0.74, "Np": 2.01, "Br": -0.73}, "charges_of_unlike_sites_e": {"Br1": -0.69, "Br2": -0.74, "Br3": -0.74}, "mean_basin_volumes_Å3": {"Li": 4.0, "Tl": 35.8, "Np": 22.3, "Br": 43.6}}, "structure": {"cell": {"a": 9.296, "b": 12.735, "c": 10.494, "beta": 112.56}, "sites": [["Li", "4e", 0, 0.3119, 0.25], ["Tl", "4e", 0, 0.635, 0.25], ["Np", "4a", 0, 0, 0], ["Br", "4e", 0, 0.9012, 0.25], ["Br", "8f", 0.1267, 0.2001, 0.1239], ["Br", "8f", 0.1816, 0.4322, 0.4423]], "relaxed_in": "r²SCAN+U (U = 1 eV on Np)", "starting_structure": "a calculated one from the Alexandria database"}, "ground_state": {"method": "r²SCAN+U", "program": "our DFT code", "energy_above_hull_meV_per_atom": 51, "magnetic_order": "ferromagnetic", "kind_of_order_is_decided_in_this_method": false}, "notes_on_the_results": {"notes": ["The basins leave out 2% of the cell, where the density is under 0.001 electrons per bohr³.", "The remaining notes are on the crystal's structure and ground state.", "The magnetic order is undecided, since the lowest states are too close to rank with confidence."]}, "run_times": {"this_property": ["Our DFT code, r²SCAN+U single point with Bader charges (16 atoms, 96 k-points, spin-polarised): 90 s on 16 vCPUs (Intel Xeon)."]}}